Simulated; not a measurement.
{"formula": "Sr3CaO4", "space_group": "Cmmm", "property": "Seebeck coefficient against doping and temperature", "of": {"carriers": "electrons"}, "method": {"name": "Boltzmann equation at a constant relaxation time, on HSE06's bands with spin–orbit coupling, as our own script fitted them to its levels and r²SCAN's", "program": "The DFT code and BoltzTraP2 26.3.1"}, "notes": ["BoltzTraP2 interpolated the bands from 349 k-points that symmetry leaves distinct, and misses further points near the edges by about 2 meV.", "Each mass is that of one parabolic band with as many electrons and the same conductivity or Seebeck coefficient.", "The values without an axis are for grains of all orientations side by side.", "While one sign of carrier conducts, the coefficient depends on how the relaxation time changes with energy, and not on its length. The second set of values has scattering in proportion to the density of states, which in doped crystals missed measurements by more, nearly always falling short, and sometimes had the wrong sign.", "The highest power factor is sought among the dopings of 10¹⁷ to 10²¹ per cm³ that give the coefficient the carriers' own sign, and leave the Fermi level within 0.5 eV of the gap.", "Doping only moves the Fermi level in the static crystal's bands, which is crude at 10²¹ per cm³. Phonon drag and polarons are left out, and whether the crystal can be so doped or so heated isn't calculated.", "The remaining notes are on the crystal's structure and ground state.", "The gap in r²SCAN is typically 20 to 30% too narrow, by our tests."], "caution": "Some of these results are doubtful; see the notes after them.", "structure": {"cell": {"a": 7.181, "b": 10.146, "c": 3.587}, "sites": [["Sr", "2a", 0, 0, 0], ["Sr", "4f", 0.25, 0.25, 0.5], ["Ca", "2b", 0.5, 0, 0], ["O", "4h", 0.2589, 0, 0.5], ["O", "4i", 0, 0.2551, 0]], "relaxed_in": "r²SCAN", "starting_structure": "a calculated one from the Alexandria database"}, "values": {"net_doping_per_cm3": [1e+18, 1e+19, 1e+20, 1e+21], "seebeck_coefficient_microvolt_per_K": {"300 K": [-494, -302, -138, -37], "600 K": [-602, -405, -217, -72], "900 K": [-659, -461, -268, -103]}, "seebeck_coefficient_with_scattering_by_density_of_states_microvolt_per_K": {"300 K": [-398, -214, -90, -24], "600 K": [-527, -333, -162, -48], "900 K": [-596, -399, -213, -71]}, "seebeck_coefficient_by_axis_microvolt_per_K": {"a": {"300 K": [-501, -308, -140, -37], "600 K": [-605, -408, -219, -72], "900 K": [-661, -463, -269, -103]}, "b": {"300 K": [-484, -293, -135, -37], "600 K": [-597, -400, -214, -71], "900 K": [-656, -458, -265, -102]}, "c": {"300 K": [-500, -308, -140, -37], "600 K": [-605, -408, -219, -73], "900 K": [-661, -463, -269, -104]}}, "conductivity_over_relaxation_time_1e18_per_ohm_m_s": {"300 K": [0.051, 0.51, 5.1, 50], "600 K": [0.051, 0.51, 5.1, 50], "900 K": [0.051, 0.51, 5.1, 50]}, "conductivity_over_relaxation_time_by_axis_1e18_per_ohm_m_s": {"a": {"300 K": [0.047, 0.47, 4.9, 50], "600 K": [0.049, 0.49, 4.9, 49], "900 K": [0.049, 0.49, 4.9, 49]}, "b": {"300 K": [0.058, 0.57, 5.4, 52], "600 K": [0.054, 0.54, 5.3, 51], "900 K": [0.053, 0.53, 5.3, 51]}, "c": {"300 K": [0.048, 0.48, 4.9, 50], "600 K": [0.049, 0.49, 5.0, 50], "900 K": [0.05, 0.5, 5.0, 50]}}, "fermi_level_above_the_conduction_band_bottom_eV": {"300 K": [-0.07, -0.01, 0.08, 0.32], "600 K": [-0.21, -0.09, 0.05, 0.31], "900 K": [-0.38, -0.2, 0.0, 0.3]}, "conductivity_mass_in_electron_masses": {"300 K": [0.56, 0.56, 0.56, 0.56], "600 K": [0.56, 0.56, 0.56, 0.56], "900 K": [0.56, 0.56, 0.56, 0.56]}, "seebeck_mass_in_electron_masses": {"300 K": [1.0, 1.0, 1.2, 1.2], "600 K": [1.2, 1.2, 1.2, 1.2], "900 K": [1.2, 1.2, 1.2, 1.2]}, "highest_power_factor_over_relaxation_time_1e10_W_per_m_K2_s": {"300 K": 9.9, "600 K": 29, "900 K": 54}, "doping_at_that_power_factor_per_cm3": {"300 K": 2e+20, "600 K": 4e+20, "900 K": 7e+20}, "seebeck_coefficient_at_that_power_factor_microvolt_per_K": {"300 K": -113, "600 K": -125, "900 K": -128}, "gap_of_these_bands_eV": 4.78}, "ground_state": {"method": "r²SCAN", "program": "dft", "energy_above_hull_meV_per_atom": 27, "magnetic_order": "none"}, "notes_on_the_results": {"notes": ["The bands are r²SCAN's, corrected by a fit to HSE06's own levels at 56 k-points. Near the edges the fit misses a point that is left out of it by about 2 meV, on average.", "The bands have a gap of 4.78 eV, against a gap of 3.76 eV in r²SCAN with spin–orbit coupling.", "Within 0.3 eV of their bottom, the conduction bands have minima at the zone-boundary point k = (0, 1, 0.5) (one valley), at Γ (one valley, 0.03 eV higher) and at the zone-boundary point k = (0, 1, 0.5) (one valley, 0.06 eV higher). Here k is in the reciprocal axes of the conventional cell. Valleys with a barrier of under 15 meV between them count as one.", "The remaining notes are on the crystal's structure and ground state.", "Learned potentials relaxed some other structures of this formula and put them higher, and DFT didn't calculate them, so one may still be lower."], "on_the_method": {"known_error": "In our only tests with gaps over 1 eV in r²SCAN, on three oxides and TiCoSb, whose gaps reach 2.2 eV, it fell short of all 14 measured coefficients, typically by a third."}}, "run_times": {"this_property": ["r²SCAN+SOC single point with band energies, 5 runs (8 atoms, 80 k-points): from 9 s (bands at 20 k-points) to 17 s (bands at 109 k-points) on 16 vCPUs (AMD EPYC), summing to 63 s.", "r²SCAN+SOC single point with band energies, 2 runs (8 atoms, 80 k-points): 13 s (bands at 4 k-points) and 18 s (bands at 16 k-points) on 4 vCPUs (AMD EPYC).", "Gaussian-process model of a hybrid's correction to the bands, 3 runs: 3 s each on 4 vCPUs (Intel Xeon), summing to 9 s.", "HSE06+SOC single point with band energies, 2 runs (8 atoms, 54 k-points, light settings): 70 s (bands at 18 k-points) and 81 s (bands at 22 k-points) on 16 vCPUs (AMD EPYC).", "BoltzTraP2, band interpolation and Boltzmann transport (8 atoms, 12 bands, 349 irreducible k-points): 9 s on 4 vCPUs (Intel Xeon).", "BoltzTraP2, band interpolation and search for valleys (8 atoms, 12 bands, 349 irreducible k-points): 4 s on 4 vCPUs (Intel Xeon).", "Together these used 61 vCPU-minutes."]}}